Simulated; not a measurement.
{"formula": "Sb5O7I", "space_group": "P2_1/c", "property": "the gap, split-off energies, and Rashba and valley splittings of an insulator", "method": {"name": "a study of the band edges with spin–orbit coupling, starting from the crystal as relaxed in r²SCAN+rVV10", "program": "dft", "settings": {"functional": "r2SCAN"}, "run_in": "r²SCAN with spin–orbit coupling", "as_run": ["The DFT code calculated the crystal again in r²SCAN with spin–orbit coupling, self-consistently and with no atom moved."], "in_general": "The DFT code finds the band edges self-consistently with spin–orbit coupling, on the ground state's structure. A Rashba or other linear coefficient is half the slope at which the spins' branches part, from where time reversal joins them. In r²SCAN, split-off energies lie typically 5% under the measurements in Carrier and Wei (arXiv:cond-mat/0403409). One giant Rashba splitting matches Sakano's photoemission (arXiv:1205.3005). The gaps are too narrow. The DFT code gives the levels and spins. Our own scripts take their differences and slopes, and take the crystal field out of a split-off energy by Hopfield's model."}, "notes": ["The DFT code calculated the crystal again in r²SCAN with spin–orbit coupling, self-consistently and with no atom moved.", "The crystal has an inversion, which with time reversal keeps every level twofold, so no band's spins are split."], "values": {"band_gap_with_spin–orbit_coupling_in_r²SCAN_in_eV": 2.82, "split-off_energy_of_the_valence_edge_in_r²SCAN_in_eV": null, "spin_splitting_at_the_valence_edge_in_r²SCAN_in_meV": 0, "linear_coefficient_of_the_valence_edge's_spin_splitting_in_r²SCAN_in_eV_Å": 0, "share_of_Rashba's_pattern_in_the_valence_edge's_spins_in_r²SCAN_in_%": 0, "share_of_the_valence_edge's_spins_on_one_axis_in_r²SCAN_in_%": null, "overall_share_of_the_valence_edge's_spins_on_one_axis_in_r²SCAN_in_%": null, "split-off_energy_of_the_conduction_edge_in_r²SCAN_in_eV": null, "spin_splitting_at_the_conduction_edge_in_r²SCAN_in_meV": 0, "linear_coefficient_of_the_conduction_edge's_spin_splitting_in_r²SCAN_in_eV_Å": 0, "share_of_Rashba's_pattern_in_the_conduction_edge's_spins_in_r²SCAN_in_%": 0, "share_of_the_conduction_edge's_spins_on_one_axis_in_r²SCAN_in_%": null, "overall_share_of_the_conduction_edge's_spins_on_one_axis_in_r²SCAN_in_%": null, "valley_splitting_of_the_valence_edge_in_r²SCAN_in_meV": 0}, "structure": {"cell": {"a": 6.77, "b": 12.652, "c": 13.475, "beta": 121.19}, "sites": [["Sb", "4e", 0.0424, 0.2363, 0.0963], ["Sb", "4e", 0.3268, 0.241, 0.4332], ["Sb", "4e", 0.3263, 0.5506, 0.0814], ["Sb", "4e", 0.3308, 0.548, 0.5721], ["Sb", "4e", 0.3441, 0.7438, 0.2581], ["O", "4e", 0.0189, 0.6116, 0.5025], ["O", "4e", 0.102, 0.6709, 0.0418], ["O", "4e", 0.3383, 0.2479, 0.5869], ["O", "4e", 0.3964, 0.6681, 0.4948], ["O", "4e", 0.4578, 0.633, 0.7147], ["O", "4e", 0.4754, 0.6164, 0.004], ["O", "4e", 0.4804, 0.1383, 0.2766], ["I", "4e", 0.0318, 0.0051, 0.7446]], "relaxed_in": "r²SCAN+rVV10", "starting_structure": "a measured one from the Crystallography Open Database"}, "notes_on_the_results": {"notes": ["Band gap with the coupling: 2.82 eV, indirect, from a point near k = (0, 0, 0.17) to Γ, against 3.00 eV without it. At the conduction edge's k-point the direct gap is only 1.3 meV wider. Here k is in the reciprocal axes of the conventional cell.", "Without the coupling, neither edge is a threefold level that lies clear of the other bands, so no split-off energy is given."]}, "run_times": {"this_calculation": ["r²SCAN single point, 2 runs (52 atoms): 10 s (12 k-points) and 34 s (54 k-points) on 16 vCPUs (AMD EPYC).", "r²SCAN single point with band energies, 2 runs (52 atoms, 12 k-points): 45 s (bands at 26 k-points) and 56 s (bands at 52 k-points) on 16 vCPUs.", "r²SCAN+SOC single point with band energies (52 atoms, 12 k-points, with a search for the band edges over many further k-points): 2.4 min on 16 vCPUs (AMD EPYC).", "Together these used 78 vCPU-minutes."]}}